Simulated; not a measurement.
{"material": "Al(111) on BeAl₂O₄(100) (olivine structure)", "family": "metal films on oxides and halides", "design": {"metal": "Al(111)", "substrate": "BeAl2O4(100)"}, "interface": "Al(111) on BeAl₂O₄(100) (olivine structure)", "metal_structure": "fcc", "model": "A clean film on a clean face, at 0 K. It is strained to a common cell with at least six of its atoms to a layer, and never to a smaller one or a multiple of that, even where the two lattices match, so it usually meets the face at many different sites. The work of adhesion is the work to part them, or twice the metal's surface energy if that is less. The contact angle follows from it by the Young–Dupré equation.", "method": "r²SCAN+rVV10 with PAW at 450 eV, in the DFT code. The learned potential PET-MAD searched for the face's reconstruction and the film's placing, and DFT relaxed the lowest that it found, with the ceramic's lower half held and the film's outer layers rigid. There is no dipole correction. Each material's crystal and surface energy, and an insulator's band edges, were calculated once beforehand, and aren't among this design's timed runs.", "check_against_measurements": {"summary": "The work of adhesion was compared with published wetting, mostly read at second hand (Harding 1970, Ogino 1973, Li 1992, Gladkikh 2015, and others). Nearly all is of liquid drops, whose works were divided by 0.78, the median ratio of the liquids' measured tensions to the calculated surface energies. On 46 pairs, changes were 0.73 J/m² off, against 0.84 for predicting none, but changes of substrate alone were no better than predicting none, and Fe, Co and Ni on silica came out about 1 J/m² too low. So the least change is supported only for a change of metal. A single contact angle, fitted to all pairs, does better, at 0.60. Pairs that reacted in the laboratory were left out, though some are allowed here, such as Ti on MgO. The angle was not scored, and the height and the barrier are unchecked. Three pairs that were found later, on Y₂O₃ and BaTiO₃, were missed by 0.4 to 0.6 J/m², and leave those figures nearly as they are. Only 16 of the listed crystals were compared, so the rest are unchecked, as are films of Sb, Bi and compounds.", "properties": {"work of adhesion": {"bar": "missed, with an error in a change of 0.73 J/m² where at most 0.45 was allowed, and 73% of signs right where 80% were needed", "least_change_taken_as_resolved": "0.8 J/m²"}}, "failed": {"a work of adhesion's change between two substrates": "an error in a change of 0.68 J/m², against a bar of 0.45 and 0.60 for predicting no change"}}, "caution": "Some of these results are doubtful; see the notes after them.", "work_of_adhesion_J_per_m2": 1.35, "work_to_part_J_per_m2": 1.35, "work_to_part_before_sides_relax_J_per_m2": 2.55, "work_to_part_by_PET_MAD_J_per_m2": 1.11, "given_back_as_sides_relax_J_per_m2": {"film": 0.48, "ceramic": 0.72}, "contact_angle_degrees": 72, "metal_surface_energy_J_per_m2": 1.03, "ceramic_surface_energy_mean_of_both_faces_J_per_m2": 2.44, "first_layer_above_highest_ceramic_atom_angstrom": 2.02, "first_layer_to_nearest_ceramic_atom": {"Al–Al": {"least_angstrom": 2.5, "mean_angstrom": 2.88, "film_atoms": 14, "film_atoms_near_the_least": 10, "near_means_within_angstrom": 0.35}, "Al–O": {"least_angstrom": 1.85, "mean_angstrom": 2.75, "film_atoms": 14, "film_atoms_near_the_least": 6, "near_means_within_angstrom": 0.35}, "Al–Be": {"least_angstrom": 2.88, "mean_angstrom": 3.6, "film_atoms": 14, "film_atoms_near_the_least": 5, "near_means_within_angstrom": 0.35}}, "in_the_top_angstrom_of_a_cell_of_the_bare_face": "4 O, 1 Al and 1 Be", "area_angstrom2": 96.5, "film_principal_strains": [0.0527, -0.0498], "angle_as_laid_between_film_shortest_in_plane_bond_and_face_shortest_repeat_degrees": 24.9, "k_mesh": [5, 2, 1], "electron_barrier_with_HSE06_edges_eV": 4.09, "ceramic_HSE06_gap_on_its_mesh_eV": 8.39, "barrier_range_over_the_middle_atoms_eV": 0.61, "barrier_definition": "The bulk's HSE06 conduction edge, lined up on the electrostatic potential at the slab's middle atoms, less the slab's r²SCAN+rVV10 Fermi level. The range is the span of those atoms' line-ups. That span is between single sites of a thin, relaxed slab, and isn't the mean's error. In 173 test designs the innermost atoms alone moved the mean by at most about 0.25 eV.", "bulk_HSE06_and_r2SCAN_edges_seconds_on_16_CPUs": 66, "crystals": ["BeAl₂O₄ is indexed in Pnma, with a = 9.386 Å, b = 5.464 Å, c = 4.415 Å, as DFT relaxed it. It started from the Crystallography Open Database's entry 9005861, which PET-MAD relaxed first."], "structure_relaxed_by_PET_MAD": {"cell_angstrom": [[-5.464, 0.0, 0.0], [0.0, -17.662, 0.0], [0.0, 0.0, 28.493]], "elements": ["Al", "Al", "Al", "Al", "O", "O", "O", "O", "O", "O", "O", "O", "Be", "Be", "Be", "Be", "O", "O", "O", "O", "O", "O", "O", "O", "Al", "Al", "Al", "Al", "Al", "Al", "Al", "Al", "O", "O", "O", "O", "O", "O", "O", "O", "Be", "Be", "Be", "Be", "O", "O", "O", "O", "O", "O", "O", "O", "Al", "Al", "Al", "Al", "Al", "Al", "Al", "Al", "O", "O", "O", "O", "O", "O", "O", "O", "Be", "Be", "Be", "Be", "O", "O", "O", "O", "O", "O", "O", "O", "Al", "Al", "Al", "Al", "Al", "Al", "Al", "Al", "O", "O", "O", "O", "O", "O", "O", "O", "Be", "Be", "Be", "Be", "O", "O", "O", "O", "O", "O", "O", "O", "Al", "Al", "Al", "Al", "Al", "Al", "Al", "Al", "Al", "Al", "Al", "Al", "Al", "Al", "Al", "Al", "Al", "Al", "Al", "Al", "Al", "Al", "Al", "Al", "Al", "Al", "Al", "Al", "Al", "Al", "Al", "Al", "Al", "Al", "Al", "Al", "Al", "Al", "Al", "Al", "Al", "Al", "Al", "Al", "Al", "Al", "Al", "Al", "Al", "Al", "Al", "Al", "Al", "Al", "Al", "Al", "Al", "Al", "Al", "Al"], "positions_angstrom": [[-4.1, -9.101, 5.519], [-4.1, -4.686, 5.519], [-4.1, -0.27, 5.519], [-4.1, -13.517, 5.519], [-0.084, -9.916, 5.5], [-0.084, -5.501, 5.5], [-0.084, -1.085, 5.5], [-0.084, -14.332, 5.5], [-2.651, -9.916, 5.5], [-2.651, -5.5, 5.5], [-2.651, -1.085, 5.5], [-2.651, -14.331, 5.5], [-1.367, -9.162, 6.069], [-1.367, -4.747, 6.069], [-1.367, -0.331, 6.069], [-1.367, -13.578, 6.069], [-1.367, -12.077, 6.333], [-1.367, -7.661, 6.333], [-1.367, -3.246, 6.333], [-1.367, -16.492, 6.333], [-4.099, -12.097, 6.449], [-4.099, -7.681, 6.449], [-4.099, -3.266, 6.449], [-4.099, -16.512, 6.449], [-0.07, -11.068, 7.04], [-0.07, -6.652, 7.04], [-0.07, -2.237, 7.04], [-0.07, -15.483, 7.04], [-2.664, -11.068, 7.04], [-2.664, -6.652, 7.04], [-2.664, -2.237, 7.04], [-2.664, -15.483, 7.04], [-1.367, -9.924, 7.7], [-1.367, -5.509, 7.7], [-1.367, -1.093, 7.7], [-1.367, -14.34, 7.7], [-4.099, -10.069, 7.851], [-4.099, -5.653, 7.851], [-4.099, -1.238, 7.851], [-4.099, -14.484, 7.851], [-4.099, -12.945, 8.078], [-4.099, -8.529, 8.078], [-4.099, -4.114, 8.078], [-4.099, -17.36, 8.078], [-5.369, -12.158, 8.639], [-5.369, -7.742, 8.639], [-5.369, -3.327, 8.639], [-5.369, -16.573, 8.639], [-2.829, -12.158, 8.64], [-2.829, -7.742, 8.64], [-2.829, -3.327, 8.64], [-2.829, -16.573, 8.64], [-1.366, -13.223, 9.202], [-1.366, -8.807, 9.202], [-1.366, -4.392, 9.202], [-1.366, -17.638, 9.202], [-4.093, -11.008, 9.622], [-4.091, -6.58, 9.63], [-4.094, -2.176, 9.632], [-4.103, -15.427, 9.63], [-0.078, -9.949, 10.216], [-0.084, -5.546, 10.218], [-0.096, -1.134, 10.201], [-0.086, -14.357, 10.208], [-2.639, -9.95, 10.215], [-2.648, -5.534, 10.228], [-2.655, -1.117, 10.236], [-2.642, -14.371, 10.217], [-1.358, -10.741, 10.819], [-1.372, -6.318, 10.83], [-1.382, -1.907, 10.843], [-1.358, -15.158, 10.84], [-1.359, -12.284, 10.956], [-1.357, -7.875, 10.976], [-1.354, -3.462, 10.959], [-1.347, -16.708, 10.949], [-4.09, -12.076, 11.195], [-4.086, -7.676, 11.216], [-4.126, -3.256, 11.193], [-4.146, -16.493, 11.191], [-5.413, -13.267, 11.76], [-5.409, -8.857, 11.773], [-5.412, -4.434, 11.767], [-5.411, -0.047, 11.717], [-2.757, -13.264, 11.763], [-2.762, -8.855, 11.776], [-2.768, -4.386, 11.823], [-2.764, 0.031, 11.827], [-1.356, -9.919, 12.36], [-1.355, -5.491, 12.367], [-1.34, -1.06, 12.386], [-1.344, -14.315, 12.367], [-4.084, -9.818, 12.564], [-4.099, -5.398, 12.572], [-4.113, -0.948, 12.569], [-4.082, -14.191, 12.548], [-4.09, -11.343, 12.718], [-4.079, -6.914, 12.732], [-4.067, -2.47, 12.732], [-4.069, -15.713, 12.725], [-5.42, -12.08, 13.387], [-5.401, -7.682, 13.415], [-5.39, -3.209, 13.477], [-5.357, -16.297, 13.59], [-2.763, -12.102, 13.391], [-2.744, -7.676, 13.412], [-2.757, -3.203, 13.288], [-2.756, -16.443, 13.248], [-1.375, -11.027, 13.697], [-1.339, -6.598, 13.688], [-1.409, -2.202, 13.715], [-1.456, -15.418, 13.738], [-5.13, -3.573, 15.312], [-7.951, -3.47, 16.119], [-6.678, -5.871, 16.145], [-5.367, -8.263, 15.286], [-9.421, -5.902, 16.166], [-8.182, -8.258, 15.302], [-6.804, -10.558, 16.209], [-5.395, -12.779, 15.209], [-9.531, -10.56, 16.158], [-8.176, -12.941, 15.221], [-7.755, -15.986, 16.206], [-6.432, -1.042, 16.109], [-10.455, -16.514, 15.382], [-9.162, -1.037, 16.133], [-5.075, -1.757, 18.398], [-7.801, -1.733, 18.388], [-6.57, -4.226, 18.428], [-5.406, -6.802, 18.354], [-9.328, -4.254, 18.426], [-8.129, -6.826, 18.367], [-6.913, -9.26, 18.469], [-5.648, -12.074, 18.245], [-9.662, -9.257, 18.452], [-8.407, -11.814, 18.326], [-7.395, -14.339, 18.358], [-6.215, -16.819, 18.351], [-10.038, -14.505, 17.236], [-9.005, -16.856, 18.445], [-4.843, -0.09, 20.69], [-7.575, -0.09, 20.69], [-6.404, -2.613, 20.69], [-5.233, -5.136, 20.69], [-9.136, -2.613, 20.69], [-7.965, -5.136, 20.69], [-6.794, -7.659, 20.69], [-5.623, -10.182, 20.69], [-9.526, -7.659, 20.69], [-8.355, -10.182, 20.69], [-7.184, -12.706, 20.69], [-6.014, -15.229, 20.69], [-9.916, -12.706, 20.69], [-8.746, -15.229, 20.69], [-5.103, -3.454, 22.993], [-7.835, -3.454, 22.993], [-6.664, -5.977, 22.993], [-5.493, -8.5, 22.993], [-9.396, -5.977, 22.993], [-8.225, -8.5, 22.993], [-7.054, -11.024, 22.993], [-5.883, -13.547, 22.993], [-9.786, -11.024, 22.993], [-8.615, -13.547, 22.993], [-7.444, -16.07, 22.993], [-6.274, -0.931, 22.993], [-10.176, -16.07, 22.993], [-9.006, -0.931, 22.993]]}, "structure_relaxed_by_DFT": {"cell_angstrom": [[-5.464, 0.0, 0.0], [0.0, -17.662, 0.0], [0.0, 0.0, 28.493]], "elements": ["Al", "Al", "Al", "Al", "O", "O", "O", "O", "O", "O", "O", "O", "Be", "Be", "Be", "Be", "O", "O", "O", "O", "O", "O", "O", "O", "Al", "Al", "Al", "Al", "Al", "Al", "Al", "Al", "O", "O", "O", "O", "O", "O", "O", "O", "Be", "Be", "Be", "Be", "O", "O", "O", "O", "O", "O", "O", "O", "Al", "Al", "Al", "Al", "Al", "Al", "Al", "Al", "O", "O", "O", "O", "O", "O", "O", "O", "Be", "Be", "Be", "Be", "O", "O", "O", "O", "O", "O", "O", "O", "Al", "Al", "Al", "Al", "Al", "Al", "Al", "Al", "O", "O", "O", "O", "O", "O", "O", "O", "Be", "Be", "Be", "Be", "O", "O", "O", "O", "O", "O", "O", "O", "Al", "Al", "Al", "Al", "Al", "Al", "Al", "Al", "Al", "Al", "Al", "Al", "Al", "Al", "Al", "Al", "Al", "Al", "Al", "Al", "Al", "Al", "Al", "Al", "Al", "Al", "Al", "Al", "Al", "Al", "Al", "Al", "Al", "Al", "Al", "Al", "Al", "Al", "Al", "Al", "Al", "Al", "Al", "Al", "Al", "Al", "Al", "Al", "Al", "Al", "Al", "Al", "Al", "Al", "Al", "Al", "Al", "Al", "Al", "Al"], "positions_angstrom": [[-4.1, -9.101, 5.519], [-4.1, -4.686, 5.519], [-4.1, -0.27, 5.519], [-4.1, -13.517, 5.519], [-0.084, -9.916, 5.5], [-0.084, -5.501, 5.5], [-0.084, -1.085, 5.5], [-0.084, -14.332, 5.5], [-2.651, -9.916, 5.5], [-2.651, -5.5, 5.5], [-2.651, -1.085, 5.5], [-2.651, -14.331, 5.5], [-1.367, -9.162, 6.069], [-1.367, -4.747, 6.069], [-1.367, -0.331, 6.069], [-1.367, -13.578, 6.069], [-1.367, -12.077, 6.333], [-1.367, -7.661, 6.333], [-1.367, -3.246, 6.333], [-1.367, -16.492, 6.333], [-4.099, -12.097, 6.449], [-4.099, -7.681, 6.449], [-4.099, -3.266, 6.449], [-4.099, -16.512, 6.449], [-0.07, -11.068, 7.04], [-0.07, -6.652, 7.04], [-0.07, -2.237, 7.04], [-0.07, -15.483, 7.04], [-2.664, -11.068, 7.04], [-2.664, -6.652, 7.04], [-2.664, -2.237, 7.04], [-2.664, -15.483, 7.04], [-1.367, -9.924, 7.7], [-1.367, -5.509, 7.7], [-1.367, -1.093, 7.7], [-1.367, -14.34, 7.7], [-4.099, -10.069, 7.851], [-4.099, -5.653, 7.851], [-4.099, -1.238, 7.851], [-4.099, -14.484, 7.851], [-4.099, -12.945, 8.078], [-4.099, -8.529, 8.078], [-4.099, -4.114, 8.078], [-4.099, -17.36, 8.078], [-5.369, -12.158, 8.639], [-5.369, -7.742, 8.639], [-5.369, -3.327, 8.639], [-5.369, -16.573, 8.639], [-2.829, -12.158, 8.64], [-2.829, -7.742, 8.64], [-2.829, -3.327, 8.64], [-2.829, -16.573, 8.64], [-1.366, -13.223, 9.202], [-1.366, -8.807, 9.202], [-1.366, -4.392, 9.202], [-1.366, -17.638, 9.202], [-4.1, -11.005, 9.633], [-4.098, -6.583, 9.644], [-4.105, -2.173, 9.643], [-4.109, -15.425, 9.632], [-0.087, -9.946, 10.206], [-0.092, -5.545, 10.208], [-0.1, -1.125, 10.201], [-0.095, -14.359, 10.198], [-2.649, -9.947, 10.205], [-2.655, -5.533, 10.217], [-2.657, -1.118, 10.222], [-2.65, -14.368, 10.205], [-1.368, -10.738, 10.814], [-1.378, -6.318, 10.828], [-1.381, -1.905, 10.839], [-1.369, -15.158, 10.834], [-1.37, -12.286, 10.938], [-1.369, -7.876, 10.964], [-1.362, -3.462, 10.942], [-1.36, -16.707, 10.931], [-4.105, -12.083, 11.179], [-4.099, -7.68, 11.209], [-4.133, -3.264, 11.178], [-4.148, -16.502, 11.158], [-5.431, -13.264, 11.756], [-5.425, -8.851, 11.78], [-5.427, -4.43, 11.772], [-5.431, -0.021, 11.751], [-2.77, -13.261, 11.754], [-2.774, -8.851, 11.776], [-2.777, -4.393, 11.81], [-2.776, 0.02, 11.803], [-1.369, -9.929, 12.345], [-1.368, -5.499, 12.351], [-1.357, -1.064, 12.373], [-1.361, -14.322, 12.358], [-4.098, -9.829, 12.546], [-4.109, -5.405, 12.554], [-4.12, -0.958, 12.54], [-4.099, -14.201, 12.522], [-4.104, -11.351, 12.706], [-4.098, -6.921, 12.733], [-4.08, -2.476, 12.703], [-4.078, -15.721, 12.662], [-5.443, -12.1, 13.361], [-5.431, -7.691, 13.399], [-5.417, -3.219, 13.438], [-5.393, -16.361, 13.468], [-2.778, -12.113, 13.355], [-2.757, -7.686, 13.402], [-2.768, -3.203, 13.26], [-2.779, -16.444, 13.215], [-1.394, -11.036, 13.683], [-1.361, -6.588, 13.694], [-1.433, -2.194, 13.714], [-1.47, -15.438, 13.725], [-5.148, -3.566, 15.271], [-7.965, -3.481, 16.094], [-6.696, -5.863, 16.117], [-5.418, -8.255, 15.297], [-9.44, -5.902, 16.11], [-8.227, -8.266, 15.297], [-6.874, -10.555, 16.139], [-5.464, -12.809, 15.19], [-9.596, -10.58, 16.089], [-8.213, -12.941, 15.209], [-7.721, -16.021, 16.159], [-6.437, -1.07, 16.071], [-10.452, -16.56, 15.263], [-9.153, -1.053, 16.076], [-5.023, -1.807, 18.338], [-7.75, -1.758, 18.349], [-6.528, -4.259, 18.364], [-5.374, -6.839, 18.312], [-9.296, -4.306, 18.389], [-8.097, -6.861, 18.312], [-6.85, -9.29, 18.399], [-5.651, -12.03, 18.208], [-9.596, -9.278, 18.382], [-8.397, -11.832, 18.273], [-7.36, -14.354, 18.292], [-6.159, -16.865, 18.287], [-10.032, -14.551, 17.157], [-8.956, -16.894, 18.391], [-4.789, -0.12, 20.62], [-7.521, -0.12, 20.62], [-6.35, -2.643, 20.62], [-5.18, -5.167, 20.62], [-9.082, -2.643, 20.62], [-7.912, -5.167, 20.62], [-6.741, -7.69, 20.62], [-5.57, -10.213, 20.62], [-9.473, -7.69, 20.62], [-8.302, -10.213, 20.62], [-7.131, -12.736, 20.62], [-5.96, -15.259, 20.62], [-9.863, -12.736, 20.62], [-8.692, -15.259, 20.62], [-5.05, -3.484, 22.923], [-7.782, -3.484, 22.923], [-6.611, -6.008, 22.923], [-5.44, -8.531, 22.923], [-9.343, -6.008, 22.923], [-8.172, -8.531, 22.923], [-7.001, -11.054, 22.923], [-5.83, -13.577, 22.923], [-9.733, -11.054, 22.923], [-8.562, -13.577, 22.923], [-7.391, -16.1, 22.923], [-6.22, -0.961, 22.923], [-10.123, -16.1, 22.923], [-8.952, -0.961, 22.923]]}, "notes_on_the_results": {"warnings": ["The ceramic's top, from which the height is taken, is at its highest Al, and 0.38 Å above the bare face's. Of the atoms in its outer 1 Å, 4 of 4 Al have risen by 0.36 to 0.41 Å, 1 of 16 O has risen by 0.13 Å, 1 of 16 O has sunk by 0.13 Å and 1 of 4 Be has sunk by 0.11 Å. The rest have kept their heights within 0.1 Å."]}, "run_times": ["search of a film's placings with PET-MAD (168 atoms): 184 s on 16 vCPUs (AMD EPYC).", "r²SCAN+rVV10 relaxation of a slab, 5 runs (56 to 168 atoms): 44 to 533 s each on 16 vCPUs (AMD EPYC, Intel Xeon).", "r²SCAN+rVV10 levels of a slab (168 atoms): 61 s on 16 vCPUs (AMD EPYC)."]}